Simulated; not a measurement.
{"fragment": "CH3C(O)CHC(CH2)O", "formula": "C5H6O2", "face": "CoAl(110)", "about": "Part of a network of reactions for the thermal atomic layer deposition of CoAl on itself. The slab was cut from the crystal at rev-vdW-DF2's lattice (a = 2.839 Å), and is 6.2 Å thick, with its lowest 50% of atoms held and Al and Co outermost. It's the face that NiAl and RhAl have lowest in rev-vdW-DF2, and its surface energy is 5% above that of CoAl's own lowest, (210), at the middle of the film's range of chemical potentials. In rev-vdW-DF2's tests of this slab with Cl, CO and an adatom, a finer k-mesh than the energies' moved an energy of adsorption by up to 0.02 eV (0.8%), a wider cell (where the site was the same) by 0.006 eV (0.3%), and more held layers by 0.04 eV (1.9%), where the percentages are of those energies' mean size. The clean slab has no moment in rev-vdW-DF2, but r²SCAN+rVV10 has a magnetic state that is 41 meV an atom lower, which isn't used.", "method": "Plane-wave PAW DFT. rev-vdW-DF2 made the structures and vibrations, from starts that learned potentials proposed, and r²SCAN+rVV10, optB88-vdW and RPBE are single points on those structures. optB88-vdW is close kin to rev-vdW-DF2, so their agreement shows little, and RPBE has no dispersion, so it binds large fragments too weakly. A star marks what is adsorbed. Each fragment is alone in its cell on a clean face, where a film that grows is crowded and rough. Energies are electronic, with no zero-point energy unless they say so. The slab is Al32Co32, with its lowest 32 atoms held, in a cell of 0.91 nm² by 22.5 Å, with a dipole correction. Its k-mesh is 2×2 shifted for structures and 3×3 shifted for energies, which are extrapolated from a Gaussian smearing of 0.2 eV. Each energy had a search for lower electronic states. rev-vdW-DF2's also tested for a magnet, and the other methods have spin only where it found one. Free molecules and solids were relaxed in rev-vdW-DF2 too, in cells and meshes of their own, and each method has one cutoff for them and the slab. Atoms count as bonded within 1.22 times the sum of their covalent radii plus 0.1 Å, and hollows of different stacking aren't told apart. Wavenumbers are with the slab held still, so by the reduced mass the stretch of a bond to one of its atoms is too low, by up to about half where that atom is much the lighter.", "search": "The learned potential PET-MAD relaxed 112 starts, which were made by docking it at random sites. It then tried 96 changes to the lowest. Another learned potential relaxed 144 more starts. DFT relaxed 5 of the proposed structures.", "known_errors": ["Against 9 binding energies of H, O and small molecules on Ru, Rh and Ir, derived from measurements, the mean absolute error was 0.33 eV (29% of the mean size) in rev-vdW-DF2, 0.49 (43%) in r²SCAN+rVV10, 0.33 (29%) in optB88-vdW and 0.29 (25%) in RPBE. In rev-vdW-DF2, all of them were too strong. RPBE's error is mostly that of NH₃ and two alkanes, which it binds too weakly or not at all. In rev-vdW-DF2, 7 differences between them of over 0.2 eV (0.61 on average) were 25% off, and 100% had the right sign. So rev-vdW-DF2 missed our pass mark (0.2 eV and 25%, with differences under 50% off and 85% right in sign). Trends between faces are barely tested. No measured case had a halogen, a precursor or a large ligand, or was on Mo or a compound.", "A random 75 early fragments were searched again, about three times as hard and from another seed. In rev-vdW-DF2 that found a state over 0.1 eV lower (3% of a mean formation energy) in 6 of them, by at most 0.8 eV. The larger ones among them had had about 50 to 65 starts on PET-MAD, where later ones have 112."], "first_starts_that_became_something_else_on_PET-MAD": {"cyclo[C(O)CH(C(CH3)(O))CH2]*": 1}, "formation_energy_eV": {"reaction": "5 CH4(g) + 2 H2O(g) → CH3C(O)CHC(CH2)O* + 9 H2(g)", "rev-vdW-DF2": 3.86, "r²SCAN+rVV10": 4.36, "optB88-vdW": 3.78, "RPBE": 6.43, "range": "2.65 eV, 58% of their mean size (0.58 eV without RPBE)", "signs": "agree"}, "in_rev-vdW-DF2": {"bonded": "C to 1 Co (×2); C to 1 Al and 1 Co (×2); O to 1 Al; O to 1 Al and 1 Co", "bonds_to_the_slab_Å": {"C1–Co(s)": [2.12], "C4–Co(s)": [2.21], "C4–Al(s)": [2.52], "O5–Al(s)": [1.84], "C6–Co(s)": [2.05], "C6–Al(s)": [2.49], "C8–Co(s)": [2.05], "O13–Al(s)": [1.89], "O13–Co(s)": [2.11]}, "own_bonds_Å": {"C1–C4": 1.42, "C4–O5": 1.34, "C4–C6": 1.48, "C6–C8": 1.46, "C8–C9": 1.51, "C8–O13": 1.41}, "bader_charge_e": -1.9, "bader_charges_e": {"C1": -0.17, "C4": 0.54, "O5": -1.29, "C6": -0.28, "C8": 0.36, "C9": 0.01, "O13": -1.23}, "work_function_eV": {"clean": 5.0, "with_it": 4.54}, "d_band_centre_of_the_bonded_atoms_when_clean_eV": -0.72, "largest_move_of_a_slab_atom_Å": 0.25, "poses_and_their_eV_above_it_on_the_structures_mesh": [["C to 1 Co (×2); C to 1 Al and 1 Co (×2); O to 1 Al; O to 1 Al and 1 Co", 0.0], ["C to 1 Co (×3); C to 1 Al and 1 Co; O to 2 Al; O to 1 Al and 1 Co", 0.09], ["C to 1 Al and 2 Co; C to 1 Co (×3); O to 2 Al; O to 2 Al and 1 Co", 0.18], ["C to 1 Co (×2); O to 1 Al and 1 Co (×2)", 0.27]], "structure_Å": "C1 0.00 0.00 2.06; H2 0.87 -0.57 2.41; H3 -0.08 1.00 2.49; C4 -1.22 -0.71 1.87; O5 -2.40 -0.06 1.95; C6 -1.22 -2.18 1.69; H7 -0.30 -2.69 2.02; C8 -2.44 -2.99 1.74; C9 -3.50 -2.74 2.78; H10 -4.43 -3.29 2.55; H11 -3.72 -1.68 2.91; H12 -3.12 -3.14 3.74; O13 -2.27 -4.36 1.47; Co(s) -0.32 -0.05 -0.04; Al(s) -2.96 0.01 0.20; Al(s) 0.46 -2.44 -0.12; Co(s) -2.07 -2.33 -0.17; Al(s) -1.09 -4.77 0.06; Co(s) -3.62 -4.59 -0.13"}, "run_times": ["a search for a fragment's poses with the learned potential PET-MAD (77 atoms): 728 s on 16 vCPUs (AMD EPYC).", "relaxations with a learned potential, and not DFT (77 atoms): 28 s on one shared H100.", "rev-vdW-DF2 relaxation of a slab, 6 runs (64 to 77 atoms): 17 to 96 s each on 16 vCPUs (AMD EPYC).", "rev-vdW-DF2 single point on a slab, with a search for lower electronic states, 4 runs (64 to 77 atoms): 11 to 492 s each on 16 vCPUs (AMD EPYC).", "r²SCAN+rVV10 single point on a slab, with a search for lower electronic states, 2 runs (64 to 77 atoms): 62 to 94 s each on 16 vCPUs (AMD EPYC).", "optB88-vdW single point on a slab, with a search for lower electronic states, 2 runs (64 to 77 atoms): 23 to 27 s each on 16 vCPUs (AMD EPYC).", "RPBE single point on a slab, with a search for lower electronic states, 2 runs (64 to 77 atoms): 15 to 20 s each on 16 vCPUs (AMD EPYC).", "rev-vdW-DF2 force constants of an adsorbate by finite differences in the DFT code, 3 runs (77 atoms): 276 to 316 s each on 16 vCPUs (AMD EPYC)."]}